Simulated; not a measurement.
{"formula": "Mg3Ti2O7", "space_group": "Cmc2_1", "property": "quasiparticle band gap", "method": {"name": "G₀W₀ from r²SCAN with the DFT code's correction for the incomplete basis, without phonons or spin–orbit coupling", "program": "The DFT code, with the basis correction from", "known_error": "In our tests on 28 compounds of Ti, V or Cr, G₀W₀ from r²SCAN with the basis correction and the self-energy's diagonal alone missed 9 measured band gaps by 0.3 eV on average (by 6% in the median) and by 0.9 at worst, and was too wide in 7 and too narrow in 2. It lay from 0.27 eV below to 2.61 eV above the 19 measured optical gaps, which excitons can lower, and differed from them by 32% in the median. Spin–orbit coupling was included in 24 of those tests."}, "notes": ["Excitons absorb light below this gap: by some tens of meV in a covalent semiconductor, by up to several tenths of an eV in an oxide, and by 1 to 4 eV where molecular ions or separate groups, such as NO₂⁻ or VO₄³⁻, hold them.", "Coordinates of k are in the reciprocal axes of the conventional cell."], "structure": {"cell": {"a": 17.729, "b": 5.131, "c": 5.316}, "sites": [["Mg", "4a", 0, 0.2411, 0], ["Mg", "8b", 0.1945, 0.2566, 0.1171], ["Ti", "8b", 0.1061, 0.2579, 0.5587], ["O", "4a", 0, 0.1358, 0.6073], ["O", "8b", 0.0798, 0.422, 0.2179], ["O", "8b", 0.1324, 0.0626, 0.8476], ["O", "8b", 0.2062, 0.3721, 0.4913]], "relaxed_in": "r²SCAN", "starting_structure": "a calculated one from the Alexandria database"}, "values": {"band_gap_eV": 4.93, "gap_type": "direct, or nearly so", "valence_top_at": "Γ", "conduction_bottom_at": "Γ", "least_direct_gap_eV": 4.93, "numerical_error_eV": 0.25, "quasiparticle_weight_at_valence_top": 0.75, "quasiparticle_weight_at_conduction_bottom": 0.74, "gap_between_the_same_states_in_r²SCAN_eV": 3.36, "gap_between_the_same_states_with_bare_exchange_eV": 15.8}, "ground_state": {"method": "r²SCAN", "program": "dft", "energy_above_hull_meV_per_atom": 72, "band_gap_eV": 3.35, "magnetic_order": "none"}, "notes_on_the_results": {"notes": ["Other k-points, in another valley or along a flat band, lie so near an edge in energy that whether the gap is direct is too close to tell. Taken at face value, the valence band is 0.01 eV lower at a point near k = (0, 0, 0.23) than at Γ, and the conduction band is 0.02 eV higher at a point near k = (0.67, 0.11, 0) than at Γ.", "On 36 k-points, with the screening and the empty bands cut off at 100 eV, G₀W₀'s gap is an unconverged 4.98 eV between the final edge states. Extrapolating the mesh, from 15 and 36 points, changes that by 0.00 eV. The DFT code's own correction for the incomplete basis, taken from two further runs on that finer mesh, one without it and one with it and with the program's own choice of bands and screening cutoff, changes it by −0.05 eV. The numerical error is about ±0.25 eV, mostly from the basis. The basis's share of that error isn't measured for this crystal, but is taken as 40% of the correction, and at least 0.25 eV.", "The compact d levels of Ti converge very slowly with the basis in GW, so where they form a band edge, the gap rests on the DFT code's correction for that basis, and may be off by a few tenths of an eV. Its accuracy isn't established for Ti, where the error may be larger.", "As is usual, this G₀W₀ takes only the self-energy's diagonal, and linearises the quasiparticle equation. The weights Z are from the runs without the basis correction.", "The DFT code gives the quasiparticle levels and their correction for the basis, and our own scripts extrapolate them in k-points and interpolate them onto a denser mesh of k-points."]}, "run_times": {"this_property": ["G₀W₀@r²SCAN quasiparticle energies with their ground state (24 atoms, 15 k-points, 645 bands, 100 eV screening cutoff): 97 s on 4 vCPUs (AMD EPYC).", "G₀W₀@r²SCAN quasiparticle energies with their ground state (24 atoms, 36 k-points, 645 bands, 100 eV screening cutoff): 79 s on 16 vCPUs (AMD EPYC).", "r²SCAN single point with band energies (24 atoms, 36 k-points, bands at 13 k-points): 18 s on 4 vCPUs (AMD EPYC).", "G₀W₀@r²SCAN quasiparticle energies without the basis correction, with their ground state (24 atoms, 36 k-points, 645 bands, 100 eV screening cutoff): 2.3 min on 4 vCPUs (Intel Xeon).", "G₀W₀@r²SCAN quasiparticle energies with the basis correction, with their ground state (24 atoms, 36 k-points, 466 bands, 100 eV screening cutoff): 2.7 min on 4 vCPUs (Intel Xeon).", "Together these used 49 vCPU-minutes."]}}